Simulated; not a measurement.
{"formula": "Rb2AsOF5", "space_group": "I4mm", "property": "band gap", "method": {"name": "HSE06, without phonons or spin–orbit coupling, but for the values that name the coupling", "program": "dft", "known_error": "In our tests on crystals other than halides to which it gave 4 to 6 eV, HSE06 missed 14 measured band gaps by 0.4 eV on average, nearly always too narrow, and 28 edges of absorption by as much, either way."}, "values": {"band_gap_eV": 5.5, "gap_type": "direct", "valence_top_at": "Γ", "conduction_bottom_at": "Γ", "least_direct_gap_eV": 5.5, "band_gap_with_spin_orbit_eV": 5.49}, "structure": {"cell": {"a": 5.905, "c": 8.992}, "sites": [["Rb", "4b", 0, 0.5, 0], ["As", "2a", 0, 0, 0.2373], ["O", "2a", 0, 0, 0.0531], ["F", "2a", 0, 0, 0.44], ["F", "8c", 0.2145, 0.2145, 0.2609]], "relaxed_in": "r²SCAN", "starting_structure": "a calculated one from the Alexandria database"}, "ground_state": {"method": "r²SCAN", "program": "dft", "energy_above_hull_meV_per_atom": 0, "band_gap_eV": 4.24, "magnetic_order": "none"}, "notes_on_the_results": {"notes": ["The gap with spin–orbit coupling is HSE06's, less the 0.01 eV that the coupling takes from the gap in r²SCAN on this structure."]}, "run_times": {"this_property": ["HSE06 single point with band energies (9 atoms, 75 k-points, bands at 4 k-points): 28 s on 16 vCPUs (Intel Xeon).", "r²SCAN+SOC single point with band energies (9 atoms, 75 k-points, with a search for the band edges over many further k-points): 24 s on 16 vCPUs (Intel Xeon).", "Together these used 14 vCPU-minutes.", "Of these, the runs added for a study of the band edges with spin–orbit coupling (methods run: r²SCAN+SOC) used 6.4 vCPU-minutes.", "A calculation may also rest on runs that weren't added for it."]}}